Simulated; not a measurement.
{"material": "ZrO2 with Al on 12.5% of the cation sites and F on 6.25% of the anion sites, stress-free", "series": ["Fluorite oxides with 4 Al on cation sites and 4 F on anion sites, in a cell of 32 formula units, stress-free: the host changes", "ZrO2 with n Al on cation sites and n F on anion sites, in a cell of 32 formula units, stress-free: the number n changes", "ZrO2 with 4 X on cation sites and 4 F on anion sites, in a cell of 32 formula units, stress-free: the element X changes"], "method": "Plane-wave PAW DFT in our DFT code, with static nuclei, in a neutral periodic cell of 32 formula units, Zr28Al4O60F4. Structures were searched with the learned potential PET-MAD, which also proposed the steps, and relaxed on r²SCAN+rVV10's forces at the k-point (¼, ¼, ¼). Values in r²SCAN, PBEsol and LDA are each relaxed again in that functional, on its own lattice, and HSE06's are single points on the r²SCAN+rVV10 structures. Energies, gaps and charges are taken on four k-points that include Γ, after a search for lower electronic states, which also tries spin in the main method, and in the others if the gap is narrow. A gap is between the last filled and the first empty level there, a defect's included. The smooth cutoff is centred at 570 eV, or 510 eV in HSE06. The cell's edges are free and its angles held. The polar phase's long axis is a, its polar and spacer layers alternate along b, and its polar axis is c. Space groups are those of the pure oxides. The starting state was tested for a plateau by relaxing its atoms further, towards 0.001 eV/Å, and then its cell if they moved, and any fall of over 0.5 meV per formula unit was kept. The reversed states and any minimum on a route weren't tested so. The cations are in one fixed quasi-random arrangement. Coordinations are Hoppe's effective ones, with their weighted bond lengths. The dopants' and vacancies' sites aren't searched again in the reversed state, so it can differ in energy. Uniform reversal is a climbing elastic band on which the rows of anions along c are held in step, as is the ions' net shift along a and b. The atoms are otherwise free. A barrier is its top over the starting state. That top wasn't tested for a second unstable direction, so a lower way may lie beside it. The polarisation is half the charge that a reversal moves along c, by Berry phases. Those phases, and the images' and the reversed state's energies, are at (¼, ¼, ¼). The steepest slope is the field along c at which the band's own path would run downhill throughout. Nothing is relaxed in a field, so it only estimates the intrinsic coercive field. Real films switch by nuclei and moving walls, at lower fields. The free path holds no atoms, and its barrier depends on the cell's size. It was searched with PET-MAD, on which its way between the saddles rests. The other methods have only the saddle that is highest in the main one.", "known_errors": ["The checks against measurements give mean differences, for r²SCAN+rVV10 unless another method is named. Our marks were set beforehand. A value's is in brackets, and changes between compositions or stresses have to be within 50% of their size, with 80% going the right way.", "The polarisation by the tetragonal route, against spontaneous ones inferred from Y-doped HfO2 films: 12% off on 3 values (mark 20%). This met our marks.", "That polarisation, against √3 times the remanent one of (111) HfO2 films with Ce, Y or Zr: 2.1 times as large on 5 values (mark 20%); the changes are 46% off; 2 of 2 go the right way. This missed our marks. A remanent value counts only the part of a film that is polar and switches.", "The steepest slope of a uniform reversal's energy against its polarisation, on the route where it's least, against the coercive fields along c of (111) HfO2 films with Ce, Y or Zr: 7.7 times as large on 5 values (mark 50%). This missed our marks. Films switch by nuclei and moving walls.", "Barriers have no measured values. Other dopants weren't checked, nor the effects of vacancies or strain.", "VASP's r²SCAN+rVV10 differs by 4% on 22 barriers (of 74 meV per formula unit on average).", "In undoped crystals, on 24 barriers (of 106 meV per formula unit on average), the differences from the RPA are 5% for r²SCAN+rVV10, 7% for r²SCAN, 5% for PBEsol, 9% for LDA and 12% for HSE06.", "The free path is searched twice, the second time harder, and the lower sound one is kept. ", "Our DFT code warns that the Berry phases' mesh is coarse, but 2×2×4 k-points changed 15 polarisations by 0.3% at most.", "Another quasi-random arrangement of the dopants changed 48 uniform barriers by 11% on average, and 37 meV per formula unit at most."], "doubts": ["Some of these results are doubtful; see the notes after them."], "starting_state": {"r²SCAN+rVV10": {"a_b_c_A": [5.317, 5.006, 5.072], "volume_per_cation_site_A3": 33.76, "by_element": {"Al": {"coordination": 5.6, "bond_A": 1.91, "bader_charge_e": 2.6}, "Zr": {"coordination": 6.1, "bond_A": 2.12, "bader_charge_e": 2.69}, "O": {"coordination": 3.1, "bond_A": 2.087, "bader_charge_e": -1.37}, "F": {"coordination": 1.9, "bond_A": 2.049, "bader_charge_e": -0.86}}, "mean_anion_shifts_from_fluorite_A": {"tetragonal_along_a": 0.407, "polar_along_c": 0.153, "antipolar_along_c": 0.239}}, "gap_eV": {"r²SCAN+rVV10": 4.55, "HSE06": 5.69}}, "uniform_reversal": {"by the tetragonal structure": {"motion": "The threefold oxygens go back through their fluorite sites, and the same layers end polar.", "barrier_meV_per_formula_unit": {"r²SCAN+rVV10": 34.3, "r²SCAN": 33.7, "PBEsol": 34.6, "HSE06": 33.9}, "polarisation_uC_per_cm2": {"r²SCAN+rVV10": 27.0, "r²SCAN": 24.0, "PBEsol": 29.6, "LDA": 35.7}, "steepest_slope_as_a_field_there_and_back_MV_per_cm": {"r²SCAN+rVV10": [26.7, 7.7], "PBEsol": [21.0, 6.9], "LDA": [11.8, 9.0]}, "reversed_state's_energy_meV_per_formula_unit": {"r²SCAN+rVV10": 29.3, "r²SCAN": 28.3, "PBEsol": 27.7, "LDA": 27.8}, "no_field": "In r²SCAN the band takes another way, or is too irregular for one.", "r²SCAN+rVV10": {"tetragonal_minimum": "yes", "note": "A structure on the way lies below both polar states, so they're only metastable against it.", "anions'_mean_travel_against_the_cations_A": 0.311, "effective_charge_of_an_anion_over_that_travel_e": -1.83, "images": {"charge_switched_uC_per_cm2": [0.0, 4.8, 10.7, 18.0, 25.7, 26.1, 26.3, 28.8, 36.9, 42.3, 48.4, 54.0], "energy_meV_per_formula_unit": [0.0, 2.7, 5.6, 3.5, -0.5, -0.1, -3.4, 3.1, 16.3, 28.2, 34.5, 32.7, 29.3], "largest_force_left_eV_per_A": 0.03}}, "top": {"r²SCAN+rVV10": {"a_b_c_A": [5.295, 5.051, 5.055], "volume_per_cation_site_A3": 33.8, "by_element": {"Al": {"coordination": 4.8, "bond_A": 1.863, "bader_charge_e": 2.6}, "Zr": {"coordination": 6.1, "bond_A": 2.121, "bader_charge_e": 2.69}, "O": {"coordination": 3.0, "bond_A": 2.082, "bader_charge_e": -1.37}, "F": {"coordination": 2.0, "bond_A": 2.024, "bader_charge_e": -0.86}}, "mean_anion_shifts_from_fluorite_A": {"tetragonal_along_a": 0.377, "polar_along_c": -0.086, "antipolar_along_c": -0.156}}, "gap_eV": {"r²SCAN+rVV10": 4.54, "HSE06": 5.69}}}, "with the layers changing roles": {"motion": "The spacer layers turn polar as the polar ones turn into spacers. Halfway is the Pbcn structure, or the tetragonal one where the antipolar shift vanishes.", "no_band_to_a_reversed_state": "In r²SCAN+rVV10 the reversed state relaxed to a structure nearer to the tetragonal phase. It ended 0.28 Å rms from the pure tetragonal phase, with 0 atoms over 0.7 Å from its sites, and 12% of the way to the monoclinic phase."}, "across the cation planes": {"motion": "The threefold oxygens go on through a plane of cations, by the Pbcm structure. That moves charge the opposite way to the other two routes.", "no_band_to_a_reversed_state": "In r²SCAN+rVV10 the reversed state relaxed to a structure nearer to the tetragonal phase. It ended 0.30 Å rms from the pure tetragonal phase, with 1 atom over 0.7 Å from its sites, and 16% of the way to the Pbcn phase."}}, "lowest_free_path_found": {"search": "PET-MAD relaxed 6 paths, towards 1 reversed state. The one that was kept, by its r²SCAN+rVV10 top, began as the route by the tetragonal structure, taken as a moving front. It has 3 high summits in PET-MAD, of which r²SCAN+rVV10 refined 1.", "barrier_meV_per_formula_unit": {"r²SCAN+rVV10": 30.0, "r²SCAN": 29.2, "PBEsol": 29.2, "LDA": 29.6, "HSE06": 28.7}, "PET-MAD": {"deepest_well_on_the_way_under_both_polar_states_meV_per_formula_unit": 4}, "r²SCAN+rVV10": {"barrier_eV_per_cell": 0.96, "barrier_over_the_lowest_uniform_one": 0.87, "rows_of_oxygen_at_the_top": {"under a fifth of the way": 0, "on their way": 0, "over four fifths of the way": 8}}, "top": {"r²SCAN+rVV10": {"a_b_c_A": [5.309, 5.035, 5.063], "volume_per_cation_site_A3": 33.84, "by_element": {"Al": {"coordination": 5.2, "bond_A": 1.887, "bader_charge_e": 2.6}, "Zr": {"coordination": 6.1, "bond_A": 2.12, "bader_charge_e": 2.69}, "O": {"coordination": 3.0, "bond_A": 2.084, "bader_charge_e": -1.37}, "F": {"coordination": 2.1, "bond_A": 2.057, "bader_charge_e": -0.86}}, "mean_anion_shifts_from_fluorite_A": {"tetragonal_along_a": 0.386, "polar_along_c": -0.123, "antipolar_along_c": -0.199}}, "gap_eV": {"r²SCAN+rVV10": 4.45, "HSE06": 5.6}}}, "changes": {"from": "ZrO2, stress-free", "the barrier to uniform reversal by the tetragonal structure, in meV per formula unit": {"r²SCAN": -7.1, "PBEsol": -6.9, "HSE06": -7.2, "methods_agree_on_the_sign": "yes"}, "the barrier on the lowest free path found, in meV per formula unit": {"r²SCAN+rVV10": -12.2, "r²SCAN": -11.6, "PBEsol": -12.4, "LDA": -8.7, "HSE06": -12.2, "methods_agree_on_the_sign": "yes"}, "the polarisation that reverses by the tetragonal structure, in μC/cm²": {"r²SCAN+rVV10": -26.7, "r²SCAN": -27.7, "PBEsol": -24.9, "LDA": -20.7, "methods_agree_on_the_sign": "yes"}}, "r²SCAN+rVV10_structure_at_the_top_by_the_tetragonal_structure": {"cell_A": [[10.589, 0.0, 0.0], [0.0, 10.102, 0.0], [0.0, 0.0, 10.11]], "fractional_positions": {"Al": "0.9619 0.9777 0.0297; 0.3048 0.4949 0.2972; 0.4834 0.5079 0.5237; 0.5304 0.7226 0.7515", "Zr": "0.9896 0.0178 0.5147; 0.0107 0.2416 0.2456; 0.0048 0.2530 0.7713; 0.9890 0.5079 0.0240; 0.0054 0.5049 0.5010; 0.0001 0.7547 0.2549; 0.0069 0.7540 0.7705; 0.2716 0.0040 0.2540; 0.2467 0.9916 0.7496; 0.2518 0.2388 0.0096; 0.2378 0.2613 0.5180; 0.2569 0.5073 0.7660; 0.2274 0.7351 0.0238; 0.2318 0.7561 0.5001; 0.5000 0.9938 0.0107; 0.4795 0.0146 0.5178; 0.5110 0.2462 0.2750; 0.5055 0.2710 0.7526; 0.4924 0.5120 0.0161; 0.5101 0.7305 0.2859; 0.7578 0.0016 0.2721; 0.7595 0.0162 0.7752; 0.7232 0.2509 0.0132; 0.7411 0.2487 0.5195; 0.7610 0.4967 0.2681; 0.7691 0.5104 0.7564; 0.7291 0.7438 0.0220; 0.7585 0.7465 0.5137", "O": "0.1639 0.1275 0.1498; 0.1012 0.1416 0.3975; 0.1382 0.1232 0.6480; 0.0858 0.3501 0.0939; 0.1815 0.4028 0.3831; 0.0883 0.3654 0.6197; 0.1725 0.3346 0.8532; 0.1296 0.6157 0.1485; 0.0889 0.6521 0.4006; 0.1613 0.6232 0.6389; 0.0971 0.6086 0.8883; 0.0756 0.8652 0.0975; 0.1586 0.8779 0.3529; 0.0840 0.8716 0.6169; 0.1784 0.8381 0.8524; 0.4110 0.1272 0.1405; 0.3563 0.1366 0.3953; 0.3901 0.1328 0.6517; 0.3317 0.0830 0.9057; 0.4293 0.3958 0.3855; 0.3484 0.3804 0.6378; 0.4059 0.3581 0.9069; 0.3898 0.6023 0.1669; 0.3529 0.6283 0.4071; 0.4263 0.6157 0.6615; 0.3397 0.6065 0.9156; 0.3358 0.8823 0.1018; 0.4146 0.8874 0.3649; 0.3329 0.8948 0.6027; 0.6507 0.1066 0.1371; 0.6040 0.1071 0.3923; 0.6374 0.1247 0.6438; 0.5872 0.1349 0.8908; 0.5735 0.3558 0.1177; 0.6783 0.3390 0.3516; 0.5900 0.3843 0.6081; 0.6570 0.3813 0.8654; 0.6386 0.6079 0.1504; 0.6005 0.6041 0.4199; 0.6710 0.6575 0.6687; 0.5882 0.6394 0.8998; 0.5768 0.8471 0.1250; 0.6632 0.8500 0.3706; 0.6646 0.8887 0.8898; 0.9088 0.1094 0.1388; 0.8521 0.1339 0.3909; 0.8918 0.1431 0.6401; 0.8445 0.1586 0.8862; 0.8344 0.3824 0.1104; 0.9295 0.3944 0.3485; 0.8391 0.3991 0.6017; 0.9217 0.4086 0.8538; 0.8819 0.6312 0.1388; 0.8524 0.6281 0.3859; 0.9121 0.6374 0.6330; 0.8490 0.6487 0.8860; 0.8351 0.8802 0.1238; 0.9078 0.8871 0.3782; 0.8272 0.8996 0.6237; 0.9221 0.9107 0.8701", "F": "0.0821 0.1027 0.9086; 0.3232 0.3666 0.1638; 0.4362 0.8492 0.8376; 0.5704 0.8625 0.6290"}}, "notes_on_the_results": {"doubts": ["The cell that is listed as the polar phase is strongly distorted, and lies 35% of the way to the tetragonal phase. The other energies count from it.", "Of two searches for the stress-free polar phase, before any neutral vacancy was added, the less distorted cell was kept, which lay 35% of the way to another phase or variant. The other, at 36%, was 13 meV per formula unit lower in r²SCAN+rVV10."]}, "run_times": ["tighter r²SCAN+rVV10 relaxations of the phases in our DFT code, 12 runs (96 atoms): 53 to 212 s each on 8 vCPUs (AMD EPYC, Intel Xeon).", "one route's r²SCAN+rVV10 relaxations and elastic bands in our DFT code, with starts and steps from PET-MAD, 3 runs (96 atoms): 329 to 1,176 s each on 8 vCPUs (AMD EPYC, Intel Xeon).", "a search for paths with PET-MAD, and its r²SCAN+rVV10 saddles in our DFT code, 2 runs (96 atoms): 390 to 466 s each on 16 vCPUs (AMD EPYC, Intel Xeon).", "r²SCAN+rVV10 single points in our DFT code, with a search for lower electronic states and Bader charges (96 atoms): 1,028 s on 8 vCPUs (AMD EPYC).", "the phases, bands and saddle relaxed again in r²SCAN, in our DFT code, with steps from PET-MAD (96 atoms): 1,348 s on 8 vCPUs (Intel Xeon).", "tighter r²SCAN relaxations of the phases in our DFT code (96 atoms): 173 s on 8 vCPUs (Intel Xeon).", "r²SCAN single points in our DFT code, with a search for lower electronic states (96 atoms): 452 s on 8 vCPUs (Intel Xeon).", "the phases, bands and saddle relaxed again in PBEsol, in our DFT code, with steps from PET-MAD (96 atoms): 505 s on 8 vCPUs (Intel Xeon).", "tighter PBEsol relaxations of the phases in our DFT code (96 atoms): 139 s on 8 vCPUs (Intel Xeon).", "PBEsol single points in our DFT code, with a search for lower electronic states (96 atoms): 162 s on 8 vCPUs (Intel Xeon).", "the phases, bands and saddle relaxed again in LDA, in our DFT code, with steps from PET-MAD (96 atoms): 1,278 s on 8 vCPUs (Intel Xeon).", "tighter LDA relaxations of the phases in our DFT code (96 atoms): 131 s on 8 vCPUs (Intel Xeon).", "LDA single points in our DFT code, with a search for lower electronic states (96 atoms): 157 s on 8 vCPUs (Intel Xeon).", "HSE06 single points in our DFT code, with a search for lower electronic states (96 atoms): 3,094 s on 16 vCPUs (Intel Xeon).", "r²SCAN+rVV10 single points in our DFT code, with a search for lower electronic states and Berry phases (96 atoms): 574 s on 8 vCPUs (Intel Xeon).", "r²SCAN single points in our DFT code, with a search for lower electronic states and Berry phases (96 atoms): 1,521 s on 8 vCPUs (Intel Xeon).", "PBEsol single points in our DFT code, with a search for lower electronic states and Berry phases (96 atoms): 146 s on 8 vCPUs (Intel Xeon).", "LDA single points in our DFT code, with a search for lower electronic states and Berry phases (96 atoms): 378 s on 8 vCPUs (Intel Xeon).", "r²SCAN+rVV10 single points in our DFT code, with a search for lower electronic states, 2 runs (96 atoms): 164 to 288 s each on 8 vCPUs (Intel Xeon).", "HSE06 single points in our DFT code, with a search for lower electronic states (96 atoms): 12 s on one H100."]}